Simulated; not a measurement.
{"formula": "Ti3IrPtIn3", "space_group": "P-6", "property": "Mössbauer parameters", "of": {"nucleus": "193Ir"}, "method": {"name": "r²SCAN", "program": "dft", "known_error": "These runs use the DFT code's usual PAW data, as the ground state did."}, "notes": ["The hyperfine field rests on the calculated magnetic order, leaves out its orbital and dipolar parts, which can be as large, and isn't given as a value. It has hardly been tested at this nucleus, and may be several times off.", "Spin–orbit coupling is left out, which can move the gradients at and beside Ir, Pt and In. In our tests it moved some heavy elements' by next to nothing, and Bi's in Bi₂Se₃ by over half.", "The gradients are those of the magnetic state, whose order, uneven filling of the orbitals or slight distortion can give a site a gradient or an asymmetry that the structure's symmetry forbids."], "caution": "The crystal's structure or ground state is in some doubt; see the notes after the results.", "structure": {"cell": {"a": 7.389, "c": 3.025}, "sites": [["Ti", "3j", 0.0744, 0.3245, 0], ["Ir", "1b", 0, 0, 0.5], ["Pt", "1d", "1/3", "2/3", 0.5], ["In", "3k", 0.4316, 0.3361, 0.5]], "relaxed_in": "r²SCAN", "starting_structure": "a calculated one from the Open Quantum Materials Database"}, "values": {"sites": {"Ir": {"isomer_shift_mm_per_s": 1.52, "quadrupole_splitting_mm_per_s": 2.03, "Vzz_1e21_V_per_m2": 12.5, "asymmetry": 0.58, "Vzz_axis": "along c", "contact_hyperfine_field_T": null}}}, "ground_state": {"method": "r²SCAN", "program": "dft", "energy_above_hull_meV_per_atom": 2, "magnetic_order": "ferrimagnetic", "kind_of_order_is_decided_in_this_method": false}, "notes_on_the_results": {"notes": ["The parameters are for atoms at rest. Velocities are for the γ ray of 73 keV. The splitting has the sign of eQVzz, for the ground level's tabulated quadrupole moment Q of +751 mb (Stone, IAEA, INDC(NDS)-0833, 2021).", "At Ir the calculation gives a contact hyperfine field of size 0.7 T.", "By Löwdin's projections in the DFT code, Ir's d orbitals hold 7.99 electrons, and dxy + dx²−y² − (dxz + dyz)/2 − dz² is +0.13, with z along the axis of Vzz. These counts move charge from anions to cations, so they compare only between sites with like neighbours, and to about 0.03 electron. A positive imbalance makes Vzz more positive, but uneven p orbitals, which aren't counted, often outweigh it.", "The isomer shift is against Ir metal, from the density at the nucleus by a straight line that is fitted to the measured shifts of 7 sites. So few sites make the known error itself unsure, and five of them are complex ions, which we calculated in salts of our own choice.", "The remaining notes are on the crystal's structure and ground state.", "DFT often gives a metal weak moments that the real one lacks, so this one's may not be real.", "In its magnetic order, a distortion strains the crystal by up to 0.3% and shifts atoms by up to 0.03 Å, which is averaged out in the structure that is given."]}, "run_times": {"this_property": ["r²SCAN single point with electric field gradients (8 atoms, 2,904 k-points, spin-polarised): 6.8 min on 16 vCPUs (Intel Xeon).", "r²SCAN single point with electric field gradients on a coarser k-mesh as a check (8 atoms, 1,320 k-points, spin-polarised): 6.4 min on 16 vCPUs (Intel Xeon).", "r²SCAN single point (8 atoms, 768 k-points, spin-polarised): 78 s on 16 vCPUs (AMD EPYC).", "Together these used 3.9 vCPU-hours."]}}